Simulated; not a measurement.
{"series": "Capture at the levels of S_C–v_C in diamond", "what_changes": "the charge", "about": "These values are gathered from the members' own records, and the series may have further members that aren't given here. A pair of members is compared in the methods that have both. The methods disagree on it if two put it in opposite orders, each by more than any stated margin, and it's otherwise too close to tell if one is within that margin. Signs are counted likewise. A percentage is null where the mean size is within the margin. Agreement between methods doesn't show that they're right.", "quantities": [{"quantity": "the level above the valence band, in eV", "methods_and_checks": ["DFT, in supercells of 120 to 224 sites, with the screened hybrid HSE06, r²SCAN with 1/ε∞ of exact exchange (DD-r²SCAN), the middle-range hybrid HISS and plain r²SCAN. Each has its own band edges and its own curves, along the line between the two charges' minima. A small v is a vacancy. HSE06's levels passed their lab check, missing 55 measured ones, mostly in Si, Ge and GaN, by 0.13 eV on average (10% of the gap), while HISS's and r²SCAN's failed it. HSE06's differences within a host missed by 0.14 eV, nearly their own mean size, its only three in oxides were about 0.4 eV too shallow, and no gate oxide or silicon nitride was checked."], "members": [{"member": "(0/-1)", "HSE06": 3.64, "DD-r²SCAN": 3.75, "HISS": 4.16, "r²SCAN": 3.03}, {"member": "(-1/-2)", "HSE06": 4.6, "DD-r²SCAN": 4.75, "HISS": 5.15, "r²SCAN": 4.0}], "agreement": {"margin": 0.03, "all methods": {"on_each_member's_sign": {"disagree": 0}, "on_each_pair's_order": {"disagree": 0}}, "DD-r²SCAN against HSE06": {"on_each_member's_sign": {"disagree": 0}, "on_each_pair's_order": {"disagree": 0}, "mean_difference": 0.13, "mean_absolute_difference_as_percent_of_the_mean_size": 3.2, "mean_absolute_difference_in_changes_between_members_as_percent_of_their_mean_size": 4.2}, "HISS against HSE06": {"on_each_member's_sign": {"disagree": 0}, "on_each_pair's_order": {"disagree": 0}, "mean_difference": 0.535, "mean_absolute_difference_as_percent_of_the_mean_size": 13.0, "mean_absolute_difference_in_changes_between_members_as_percent_of_their_mean_size": 3.1}, "r²SCAN against HSE06": {"on_each_member's_sign": {"disagree": 0}, "on_each_pair's_order": {"disagree": 0}, "mean_difference": -0.605, "mean_absolute_difference_as_percent_of_the_mean_size": 14.7}}}, {"quantity": "the mean of the two charges' relaxation energies, in eV", "methods_and_checks": ["DFT, in supercells of 120 to 224 sites, with the screened hybrid HSE06, r²SCAN with 1/ε∞ of exact exchange (DD-r²SCAN), the middle-range hybrid HISS and plain r²SCAN. Each has its own band edges and its own curves, along the line between the two charges' minima. A small v is a vacancy. These missed their lab check: 20 in HSE06, mostly in GaN, were too large by 0.17 eV on average (53% of their mean), as an offset and not a factor, though changes within a host were good to 28%."], "members": [{"member": "(0/-1)", "HSE06": 0.21, "DD-r²SCAN": 0.22, "HISS": 0.23, "r²SCAN": 0.2}, {"member": "(-1/-2)", "HSE06": 0.18, "DD-r²SCAN": 0.18, "HISS": 0.22, "r²SCAN": 0.17}], "agreement": {"margin": 0.03, "all methods": {"on_each_member's_sign": {"disagree": 0}, "on_each_pair's_order": {"agree": 0, "disagree": 0}}, "DD-r²SCAN against HSE06": {"on_each_member's_sign": {"disagree": 0}, "on_each_pair's_order": {"agree": 0, "disagree": 0}, "mean_difference": 0.005, "mean_absolute_difference_as_percent_of_the_mean_size": 2.6, "mean_absolute_difference_in_changes_between_members_as_percent_of_their_mean_size": null}, "HISS against HSE06": {"on_each_member's_sign": {"disagree": 0}, "on_each_pair's_order": {"agree": 0, "disagree": 0}, "mean_difference": 0.03, "mean_absolute_difference_as_percent_of_the_mean_size": 15.4, "mean_absolute_difference_in_changes_between_members_as_percent_of_their_mean_size": null}, "r²SCAN against HSE06": {"on_each_member's_sign": {"disagree": 0}, "on_each_pair's_order": {"agree": 0, "disagree": 0}, "mean_difference": -0.01, "mean_absolute_difference_as_percent_of_the_mean_size": 5.1, "mean_absolute_difference_in_changes_between_members_as_percent_of_their_mean_size": null}}}, {"quantity": "the classical barrier to capturing an electron, in eV, where the level is in the gap and the curves give one under 2.5", "methods_and_checks": ["DFT, in supercells of 120 to 224 sites, with the screened hybrid HSE06, r²SCAN with 1/ε∞ of exact exchange (DD-r²SCAN), the middle-range hybrid HISS and plain r²SCAN. Each has its own band edges and its own curves, along the line between the two charges' minima. A small v is a vacancy. These missed their lab check: half of 16 in HSE06 were 0.12 to 2.3 eV where the measured activation energy is under 0.09, so a high one doesn't show that the real capture is slow."], "members": [{"member": "(0/-1)", "note": "HSE06's is over 2.5."}, {"member": "(-1/-2)", "r²SCAN": 0.06}]}]}